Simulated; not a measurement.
{"formula": "Ag2HgSnI6", "space_group": "P1", "property": "orbital make-up of the electronic states", "method": {"name": "r²SCAN+rVV10, with Löwdin's projections of the states", "program": "our DFT code", "known_error": "In our tests on 61 crystals, our DFT code and VASP agreed within 0.05 eV on a centre and 1 point on a share nine times in ten, but another choice of orbitals often changes a share by 10 to 60% of itself, and typically moves a centre by 0.1 eV, or by 0.3 for an early metal's d and 0.7 for a metal's p."}, "notes": ["Our DFT code projects the states on free atoms' orbitals, made orthogonal by Löwdin's method, and our own script averages over energy, so counts and shares are approximate.", "A shell's centre is the mean energy of the middle 80% of its filled states, over all its element's atoms, and its marks are the means around their 10% and 90% points. Its count includes its share of the bonds, so a formally empty shell has one too.", "Energies are from the valence-band top, and states are counted down to −12 eV, or −17 for Hg 5d, Sn 5s, Sn 5p and I 5p. A shell may have gaps between its marks, so its centre is a mean and needn't be a level. Weight in a distant band can pull a mark far out, and the centre too.", "The shares of the highest filled and the lowest empty state are means over any states that are degenerate with them. Those within 0.3 eV can differ, since a flatter band nearby can outweigh that state.", "These states are calculated without spin–orbit coupling, which would split Hg 5d, I 5p and Sn 5p.", "The remaining notes are on the crystal's structure and ground state.", "r²SCAN+rVV10 puts Cu's and Ag's filled d levels too high, so such a compound's gap is typically 1 to 2 eV too narrow, and can close."], "caution": "Some of these results are doubtful; see the notes after them.", "structure": {"cell": {"a": 7.43, "b": 7.811, "c": 7.798, "alpha": 60.38, "beta": 69.15, "gamma": 80.21}, "sites": [["Ag", "1a", 0, 0, 0], ["Ag", "1a", 0.2107, 0.659, 0.6058], ["Hg", "1a", 0.7431, 0.6624, 0.7622], ["Sn", "1a", 0.9744, 0.3276, 0.3568], ["I", "1a", 0.2073, 1.0124, 0.2554], ["I", "1a", 0.2267, 0.6644, 0.9531], ["I", "1a", 0.2344, 0.3075, 0.5955], ["I", "1a", 0.6927, 0.6958, 0.4137], ["I", "1a", 0.7161, 0.2999, 0.1027], ["I", "1a", 0.71, 0.9965, 0.805]], "relaxed_in": "r²SCAN+rVV10", "starting_structure": "a calculated one from the Alexandria database"}, "values": {"filled_shells": {"Ag 4d": {"electrons_per_atom": 9.9, "centre_eV": -3.01, "lower_mark_eV": -3.9, "upper_mark_eV": -1.4}, "Hg 5d": {"electrons_per_atom": 10.0, "centre_eV": -6.91, "lower_mark_eV": -7.1, "upper_mark_eV": -6.2}, "Sn 5s": {"electrons_per_atom": 2.0, "centre_eV": -5.35, "lower_mark_eV": -7.9, "upper_mark_eV": -0.2}, "Sn 5p": {"electrons_per_atom": 1.7, "centre_eV": null, "lower_mark_eV": null, "upper_mark_eV": -1.5}, "I 5p": {"electrons_per_atom": 5.4, "centre_eV": -2.16, "lower_mark_eV": -4.2, "upper_mark_eV": -0.6}}, "shares_within_0.3_eV_of_the_valence_band_top_percent": {"I 5p": 72, "Sn 5s": 13, "Ag 4d": 12, "Sn 5p": 1, "Hg 5d": 1, "the rest": 2}, "shares_within_0.3_eV_of_the_conduction_band_bottom_percent": {"I 5p": 45, "Sn 5p": 3, "Ag 4d": 1, "Hg 5d": 1, "the rest": 50}, "shares_of_the_highest_filled_state_percent": {"I 5p": 73, "Sn 5s": 18, "Ag 4d": 5, "Sn 5p": 1, "Hg 5d": 1, "the rest": 1}, "shares_of_the_lowest_empty_state_percent": {"I 5p": 42, "Sn 5p": 6, "Ag 4d": 1, "Hg 5d": 1, "the rest": 50}}, "ground_state": {"method": "r²SCAN+rVV10", "program": "our DFT code", "energy_above_hull_meV_per_atom": 29, "magnetic_order": "none"}, "notes_on_the_results": {"notes": ["Part of Sn 5p lies far down, among the s bands, which pull its lower mark down to −11.5 eV, and can pull its centre too, which comes out at −3.63 eV, so neither is given as a value.", "The rest of the states lies in shells that aren't named, such as most elements' outer s, or in no orbital, as between the atoms. At the conduction-band bottom it is so large that the named shells are a poor description. Most metals' empty p shells aren't projected on, so their neighbours' counts and shares take in part of that weight.", "The remaining notes are on the crystal's structure and ground state.", "The crystal's relaxation moved far from the starting structure."]}, "run_times": {"this_property": ["Our DFT code, r²SCAN+rVV10 single point with density of states (10 atoms, 4×4×4 k-mesh, 576-point k-mesh for the density of states): 2.1 min on 16 vCPUs (Intel Xeon)."]}}